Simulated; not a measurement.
{"formula": "NaH2PO4·2H2O", "space_group": "P2_12_12_1", "property": "electronic permittivity and Born charges", "method": {"name": "HSE06 perturbation theory, with the ions held, on the structure from r²SCAN", "program": "dft", "known_error": "In our tests of HSE06 on 19 crystals without moments, the electronic permittivity was typically 2% from the measured one, and at worst 35% too low, but no tested crystal was molecular or hydrogen-bonded."}, "notes": ["The indices and the reflectance, at normal incidence, hold well below the gap and above the vibrations, and the polarisability is by Clausius and Mossotti's relation. A single permittivity is a mean over directions, and the single index and the reflectance follow from the mean electronic permittivity. The principal indices are listed lowest first, and the birefringence is their spread.", "Tensors have x along a and y in the plane of a and b, and a Born tensor is that of the atom at its site's listed position, with a row for each direction of the field. An element's sites are numbered in the structure's order.", "The structure's stability wasn't tested in HSE06.", "The remaining notes are on the crystal's structure and ground state.", "The gap in r²SCAN is typically 20 to 30% too narrow, by our tests."], "structure": {"cell": {"a": 6.548, "b": 7.183, "c": 11.259}, "sites": [["Na", "4a", 0.2175, 0.1091, 0.4216], ["H", "4a", 0.0143, 0.4347, 0.3766], ["H", "4a", 0.0159, 0.0959, 0.6518], ["H", "4a", 0.0936, 0.4713, 0.5039], ["H", "4a", 0.1244, 0.6495, 0.2556], ["H", "4a", 0.1427, 0.4709, 0.1802], ["H", "4a", 0.2252, 0.2654, 0.9669], ["P", "4a", 0.0419, 0.7839, 0.6517], ["O", "4a", 0.0236, 0.3785, 0.4554], ["O", "4a", 0.0452, 0.5453, 0.2264], ["O", "4a", 0.0528, 0.7741, 0.7847], ["O", "4a", 0.0687, 0.9872, 0.6022], ["O", "4a", 0.1823, 0.2204, 0.8846], ["O", "4a", 0.1977, 0.6653, 0.5861]], "relaxed_in": "r²SCAN", "starting_structure": "a measured one from the Crystallography Open Database"}, "values": {"electronic_permittivity": 2.12, "refractive_index": 1.46, "principal_refractive_indices": [1.432, 1.457, 1.478], "birefringence": 0.046, "reflectance_below_the_gap": 0.034, "electronic_polarisability_Å3_per_formula_unit": 8.58, "electronic_permittivity_tensor": [[2.05, 0, 0], [0, 2.12, 0], [0, 0, 2.18]], "born_charges_e": [{"site": "Na", "mean": 1.1, "tensor": [[1.08, -0.03, -0.03], [0, 1.1, -0.09], [-0.06, -0.07, 1.13]]}, {"site": "H1", "mean": 0.52, "tensor": [[0.39, 0.01, -0.07], [-0.03, 0.34, -0.13], [-0.02, -0.14, 0.82]]}, {"site": "H2", "mean": 0.88, "tensor": [[0.4, -0.26, -0.15], [-0.41, 1.48, 0.71], [-0.23, 0.71, 0.77]]}, {"site": "H3", "mean": 0.54, "tensor": [[0.38, 0.09, 0.08], [0.16, 0.64, 0.3], [0.13, 0.3, 0.59]]}, {"site": "H4", "mean": 0.43, "tensor": [[0.41, 0.05, 0.14], [0.04, 0.43, 0.06], [0.11, 0.06, 0.46]]}, {"site": "H5", "mean": 0.57, "tensor": [[0.55, -0.3, -0.25], [-0.28, 0.59, 0.29], [-0.23, 0.27, 0.56]]}, {"site": "H6", "mean": 0.83, "tensor": [[0.62, 0.28, 0.83], [0.11, 0.37, 0.16], [0.54, 0.36, 1.52]]}, {"site": "P", "mean": 3.16, "tensor": [[3.26, -0.19, -0.11], [-0.23, 3.09, -0.26], [0.05, 0.46, 3.11]]}, {"site": "O1", "mean": -0.99, "tensor": [[-0.87, 0.01, 0.02], [0, -0.92, -0.1], [-0.04, -0.11, -1.18]]}, {"site": "O2", "mean": -0.97, "tensor": [[-0.82, 0.13, 0.05], [0.15, -0.93, -0.07], [0.06, -0.06, -1.14]]}, {"site": "O3", "mean": -1.51, "tensor": [[-1.02, -0.06, 0.03], [-0.11, -1.48, 0.45], [0.02, 0.23, -2.04]]}, {"site": "O4", "mean": -1.45, "tensor": [[-0.89, 0.07, 0.15], [0.15, -2.32, 0.01], [0.14, -0.29, -1.12]]}, {"site": "O5", "mean": -1.45, "tensor": [[-1.84, 0.04, -0.64], [0.03, -0.94, 0.02], [-0.56, 0, -1.58]]}, {"site": "O6", "mean": -1.67, "tensor": [[-1.65, 0.32, 0.52], [0.37, -1.47, -0.16], [0.39, -0.19, -1.88]]}]}, "measured": ["Measured: refractive index 1.4629 (single value).", "Measured: refractive index 1.4629 (orthorhombic, single listed value).", "Measured: refractive index 1.4629 (at 589 nm)."], "ground_state": {"method": "r²SCAN", "program": "dft", "energy_above_hull_meV_per_atom": 0, "magnetic_order": "none"}, "run_times": {"this_property": ["HSE06 single point (56 atoms, 8 k-points): 63 s on 16 vCPUs (Intel Xeon).", "HSE06 DFPT permittivity and Born charges with their ground state (56 atoms, 8 k-points, further k-points of its own for the field's response): 2.8 min on 32 vCPUs (Intel Xeon).", "Together these used 1.7 vCPU-hours."]}}